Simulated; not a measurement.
{"formula": "Na3Mg2SbS6", "space_group": "C2/m", "property": "spin–orbit splittings at the band edges", "method": {"name": "r²SCAN with spin–orbit coupling", "program": "dft", "known_error": "In our tests on 11 semiconductors with no atom heavier than tellurium, r²SCAN's split-off energies were typically 5% under the measured ones (in Carrier and Wei, arXiv:cond-mat/0403409), while its gaps are usually too narrow, and its spin splittings have had only one test against measurement (Sakano et al., arXiv:1205.3005)."}, "notes": ["The bands, and so the gap, were made self-consistent with spin–orbit coupling, with no atom moved.", "The crystal has an inversion, which with time reversal keeps every level twofold, so no band's spins are split.", "Coordinates of k are in the reciprocal axes of the conventional cell.", "The remaining notes are on the crystal's structure and ground state.", "The gap in r²SCAN is typically 20 to 30% too narrow, by our tests."], "values": {"r²SCAN_gap_without_the_coupling_eV": 1.44, "r²SCAN_gap_with_the_coupling_eV": 1.44, "valence_top_at": "near k = (0.12, 0.34, −0.26)", "conduction_bottom_at": "near k = (0.64, 0, −0.52)", "valence_spin_splitting_meV": 0, "valence_spin_splitting_coefficient_α_eV_Å": 0, "conduction_spin_splitting_meV": 0, "conduction_spin_splitting_coefficient_α_eV_Å": 0}, "structure": {"cell": {"a": 6.502, "b": 11.26, "c": 6.936, "beta": 108.25}, "sites": [["Na", "2a", 0, 0, 0], ["Na", "4g", 0, 0.3343, 0], ["Mg", "4h", 0, 0.1667, 0.5], ["Sb", "2d", 0, 0.5, 0.5], ["S", "4i", 0.2497, 0, 0.7131], ["S", "8j", 0.2324, 0.339, 0.7155]], "relaxed_in": "r²SCAN", "starting_structure": "a calculated one from the Alexandria database"}, "ground_state": {"method": "r²SCAN", "program": "dft", "energy_above_hull_meV_per_atom": 0, "magnetic_order": "none"}, "notes_on_the_results": {"notes": ["Without the coupling, neither edge is a threefold level that lies clear of the other bands, so no split-off energy is given."]}, "run_times": {"this_property": ["r²SCAN+SOC single point with band energies (12 atoms, 36 k-points, with a search for the band edges over many further k-points): 7 s on 16 vCPUs (AMD EPYC)."]}}